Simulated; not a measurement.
{"formula": "SrCaPdO3", "space_group": "Imm2", "property": "relaxed structure and formation energy", "method": {"name": "r²SCAN", "program": "dft", "known_error": "On oxides and halides in our tests, it missed measured formation enthalpies by 0.07 eV per atom and volumes by 1% on average. Its competing phases and elements may have used any of our builds. Put on one zero, their energies agreed within 0.13 meV per atom in nine of ten, but about one magnetic run in fifty ended in another state."}, "notes": ["A learned potential took the relaxation's first steps, and DFT finished it. No distortion of lower symmetry was looked for, except any that an order of spins or orbitals brings, so the crystal may be unstable against one.", "The hull is built from a list of measured and predicted phases of these elements, in the same method. Most of those were relaxed by a learned potential and then loosely by DFT, which in a few left the potential's cell as it was.", "In our tests the cohesive energies of 22 transition metals missed by 0.4 eV per atom on average, and a compound carries its elements' errors in proportion.", "A label such as O1 counts that element's sites, in the structure's order.", "Our list of phases has no other structure of this formula, so none was compared."], "caution": "Some of these results are doubtful; see the notes after them.", "structure": {"cell": {"a": 3.411, "b": 3.954, "c": 12.533}, "sites": [["Sr", "2a", 0, 0, 0], ["Ca", "2a", 0, 0, 0.2967], ["Pd", "2a", 0, 0, 0.6473], ["O", "2a", 0, 0, 0.4823], ["O", "2a", 0, 0, 0.8085], ["O", "2b", 0, 0.5, 0.6619]], "relaxed_in": "r²SCAN", "before_relaxation": {"source": "a calculated one, made by putting other elements into a structure from the Materials Project or the Crystallography Open Database and relaxing it with the learned potential PET-OMat", "space_group": "Imm2", "cell": {"a": 3.471, "b": 3.976, "c": 12.621}, "sites": [["Sr", "2a", 0, 0, 0], ["Ca", "2a", 0, 0, 0.2972], ["Pd", "2a", 0, 0, 0.6474], ["O", "2a", 0, 0, 0.4827], ["O", "2a", 0, 0, 0.8095], ["O", "2b", 0, 0.5, 0.6649]]}}, "values": {"formation_energy_eV_per_atom": -2.297, "energy_above_hull_meV_per_atom": 38, "cohesive_energy_eV_per_atom": 5.05, "band_gap_eV": 0.69, "gap_is_direct": false, "least_direct_gap_eV": 1.04, "density_g_per_cm3": 5.54, "volume_Å3_per_atom": 14.09, "magnetic_order": "none", "dimensions_of_bonding": 3, "is_polar": true, "nearest_neighbours_Å": {"Pd–O": 1.99, "Ca–O": 2.33, "Sr–O": 2.4}, "neighbours": {"Sr": "7 O (1 at 2.40, 4 at 2.62 and 2 at 2.65 Å)", "Ca": "7 O (1 at 2.33, 2 at 2.40 and 4 at 2.62 Å)", "Pd": "4 O (2 at 1.99, 1 at 2.02 and 1 at 2.07 Å) [PdO₄ square, angles 85 to 95°]", "O1": "1 Pd at 2.07 Å, 1 Ca at 2.33 Å and 4 Sr at 2.62 Å", "O2": "1 Pd at 2.02 Å, 1 Sr at 2.40 Å and 4 Ca at 2.62 Å", "O3": "2 Pd at 1.99 Å (169° apart), 2 Ca at 2.40 Å and 2 Sr at 2.65 Å"}, "shortest_distances_of_other_pairs_Å": {"Sr–Pd": 3.2, "Ca–Pd": 3.21, "Sr–Sr": 3.41, "Ca–Ca": 3.41, "Pd–Pd": 3.41, "Sr–Ca": 3.65}, "lowest_mixture_of_other_formulas": [{"formula": "Sr2PdO3", "space_group": "Immm", "share_of_atoms": 0.4, "formation_energy_eV_per_atom": -2.283, "structure_is_from": "the Materials Project"}, {"formula": "CaO", "space_group": "Fm-3m", "share_of_atoms": 0.333, "formation_energy_eV_per_atom": -3.219, "structure_is_from": "the Materials Project"}, {"formula": "SrPd3O4", "space_group": "Pm-3n", "share_of_atoms": 0.267, "formation_energy_eV_per_atom": -1.309, "structure_is_from": "the Materials Project"}], "energy_above_that_mixture_meV_per_atom": 38}, "notes_on_the_results": {"notes": ["With a gap as narrow as this crystal's, r²SCAN can put the wrong valley lowest, as it does in Ge.", "Through its 7 O, Sr shares faces with 2 Sr, edges with 2 Sr, 5 Ca and 4 Pd, and corners with 4 Sr, 2 Ca and 1 Pd. Through its 7 O, Ca shares faces with 2 Ca, edges with 5 Sr, 2 Ca and 4 Pd, and corners with 2 Sr, 4 Ca and 1 Pd. Through its 4 O, Pd shares edges with 4 Sr and 4 Ca, and corners with 1 Sr, 1 Ca and 2 Pd (Pd–O–Pd 169°).", "The formation energy is relative to fcc Sr (ferromagnetic in r²SCAN, unlike the real metal; the moments lower that metal by about 8 meV per Sr atom), fcc Ca, fcc Pd (ferromagnetic in r²SCAN, unlike the real metal; the moments lower that metal by about 10 meV per Pd atom) and O₂ molecules.", "No moments survive from a start with parallel spins.", "The band gap is indirect, from the zone-boundary point k = (0, 0.5, 0.5) to Γ. The least direct gap lies at the zone-boundary point k = (0, 0, 1). Here k is in the reciprocal axes of the conventional cell.", "In our tests on compounds of Rh, Ir, Pd, Pt or Au with oxygen or a halogen, so narrow a gap in r²SCAN was typically 45 to 65% narrower than HSE06's, which may itself be too wide."]}, "run_times": {"relaxation_and_ground_state": ["r²SCAN single point, 3 runs (6 atoms): from 9 s (144 k-points, spin-polarised) to 12 s (512 k-points) on 4 vCPUs (AMD EPYC), summing to 32 s.", "r²SCAN relaxation (6 atoms, 240 k-points, 5 steps): 10 s on 4 vCPUs (AMD EPYC).", "r²SCAN single point with band energies, 2 runs (6 atoms, 243 k-points): 8 s (bands at 13 k-points) and 21 s (bands at 258 k-points) on 4 vCPUs (AMD EPYC).", "Together these used 4.7 vCPU-minutes."]}}